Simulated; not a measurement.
{"formula": "La3Ni6Sb5", "space_group": "Pmmn", "property": "electric field gradients and quadrupole couplings", "method": {"name": "r²SCAN", "program": "our DFT code", "known_error": "In our tests on 74 crystals, 83 quadrupole couplings of various elements lay typically 10% from the measured ones, and within 25% four times in five, though small ones can be far off."}, "notes": ["The gradients are for atoms at rest. Vzz is the tensor's principal value of largest size. A coupling is the size of eQVzz/h, for the isotope's tabulated quadrupole moment Q (Stone, IAEA, INDC(NDS)-0833, 2021). A site's number counts its element's sites in the structure's order.", "Spin–orbit coupling is left out, which can move the gradients at and beside Sb. In our tests it moved some heavy elements' by next to nothing, and Bi's in Bi₂Se₃ by over half.", "The gradient at Ni1, Ni2, Ni3 and Ni4 is less sure than the known error says. In our repeats of gradients over 0.3 × 10²¹ V/m² that passed our other checks, our DFT code's and VASP's sizes differed by over a quarter at 17 of 48 sites of Ni and 12 of 44 of Ir, against 4% of all others."], "structure": {"origin_choice": 2, "cell": {"a": 4.322, "b": 12.91, "c": 10.177}, "sites": [["La", "2a", 0.25, 0.25, 0.2408], ["La", "4e", 0.25, 0.5833, 0.2521], ["Ni", "2b", 0.25, 0.75, -0.0038], ["Ni", "2b", 0.25, 0.75, 0.5115], ["Ni", "4e", 0.25, 0.0792, 0.0041], ["Ni", "4e", 0.25, 0.5738, 0.6143], ["Sb", "2a", 0.25, 0.25, 0.8761], ["Sb", "4e", 0.25, 0.1136, 0.5078], ["Sb", "4e", 0.25, 0.582, 0.8654]], "relaxed_in": "r²SCAN", "starting_structure": "a calculated one from the Alexandria database"}, "values": {"sites": {"La1": {"Vzz_1e21_V_per_m2": -2.05, "asymmetry": 0.38, "isotope": "139La", "quadrupole_coupling_size_MHz": 10.2, "highest_NQR_line_MHz": 2.16}, "La2": {"Vzz_1e21_V_per_m2": 3.09, "asymmetry": 0.74, "isotope": "139La", "quadrupole_coupling_size_MHz": 15.4, "highest_NQR_line_MHz": 3.11}, "Ni1": {"Vzz_1e21_V_per_m2": 1.28, "asymmetry": 0.36, "isotope": "61Ni", "quadrupole_coupling_size_MHz": 5.0, "highest_NQR_line_MHz": 2.55}, "Ni2": {"Vzz_1e21_V_per_m2": -2.26, "asymmetry": 0.73, "isotope": "61Ni", "quadrupole_coupling_size_MHz": 8.87, "highest_NQR_line_MHz": 4.81}, "Ni3": {"Vzz_1e21_V_per_m2": 0.84, "asymmetry": 0.63, "isotope": "61Ni", "quadrupole_coupling_size_MHz": 3.3, "highest_NQR_line_MHz": 1.76}, "Ni4": {"Vzz_1e21_V_per_m2": 1.31, "asymmetry": 0.77, "isotope": "61Ni", "quadrupole_coupling_size_MHz": 5.14, "highest_NQR_line_MHz": 2.81}, "Sb1": {"Vzz_1e21_V_per_m2": 5.39, "asymmetry": 0.37, "Vzz_axis": "along c", "isotope": "121Sb", "quadrupole_coupling_size_MHz": 70.8, "highest_NQR_line_MHz": 20.7}, "Sb2": {"Vzz_1e21_V_per_m2": 18.1, "asymmetry": 0.78, "Vzz_axis": "at 75° to its shortest bond (to Ni)", "isotope": "121Sb", "quadrupole_coupling_size_MHz": 238, "highest_NQR_line_MHz": 65.3}, "Sb3": {"Vzz_1e21_V_per_m2": 5.69, "asymmetry": 0.25, "Vzz_axis": "at 78° to its shortest bond (to Ni)", "isotope": "121Sb", "quadrupole_coupling_size_MHz": 74.7, "highest_NQR_line_MHz": 22.2}}}, "ground_state": {"method": "r²SCAN", "program": "our DFT code", "energy_above_hull_meV_per_atom": 36, "magnetic_order": "none"}, "notes_on_the_results": {"notes": ["By Löwdin's projections, Sb1's p orbital along the axis of Vzz holds 1.23 electrons, and the two across it 1.27 each on average; Sb2's p orbital along the axis of Vzz holds 1.13 electrons, and the two across it 1.28 each on average; Sb3's p orbital along the axis of Vzz holds 1.23 electrons, and the two across it 1.26 each on average. These counts move charge from anions to cations, so they compare only between sites with like neighbours, and to about 0.03 electron. In our tests an imbalance of under 0.2 electron followed the gradient poorly.", "At La1, La2, Ni1, Ni2, Ni3 and Ni4, a coarser mesh of k-points may change the gradient by up to a quarter, or by 0.04 × 10²¹ V/m² where it is small."]}, "run_times": {"this_property": ["Our DFT code, r²SCAN single point with electric field gradients, 2 runs (28 atoms): 34 s (192 k-points) and 71 s (96 k-points) on 16 vCPUs.", "Our DFT code, r²SCAN single point (28 atoms, 162 k-points): 97 s on 16 vCPUs (Intel Xeon).", "Together these used 54 vCPU-minutes."]}}